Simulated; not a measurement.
{"formula": "MnVO4·H2O", "space_group": "C2/c", "property": "refractive index and optical absorption", "method": {"name": "r²SCAN+U by independent particles, moved to HSE06's gap, without excitons, local fields, phonons or spin–orbit coupling", "program": "dft", "known_error": "We have no test on magnets, and in our tests on 54 other crystals with direct gaps over 1.2 eV, it missed the refractive index measured below the gap by 3% on average."}, "notes": ["In a magnet one shift for all transitions is crude, and those within an ion's own shell, which colour many such crystals, are missing.", "The onsets share the error of HSE06's gap. In our tests on 44 magnetic insulators of 3d metals, HSE06 missed the measured gap, mostly an edge of absorption, by 0.7 eV on average, and was usually too wide.", "The remaining notes are on the crystal's structure and ground state.", "In our tests on oxides, the gap in r²SCAN with a U missed measured ones by 0.5 eV on average, and was about as often too wide as too narrow.", "r²SCAN+U can choose the wrong magnetic order, or give one to a crystal that really has none."], "values": {"refractive_index_at_long_wavelengths": 1.98, "electronic_permittivity": 3.91, "refractive_index_at_589_nm": 2.05, "refractive_index_at_589_nm_by_polarisation": {"at 55° from c": 1.92, "along b": 2.07, "at 33° from a": 2.14}, "birefringence_at_long_wavelengths": 0.201, "birefringence_at_589_nm": 0.219, "abbe_number": 19, "onset_of_direct_absorption_at_1_per_μm_eV": 3.42, "onset_above_band_gap_eV": 0.32, "onset_of_direct_absorption_at_10_per_μm_eV": 4.26, "direct_absorption_at_589_nm_per_μm": 0, "efficiency_of_an_ideal_solar_cell_0.5_μm_thick_by_direct_absorption_percent": 1.7}, "structure": {"cell": {"a": 7.061, "b": 8.052, "c": 7.656, "beta": 112.37}, "sites": [["Mn", "4c", 0.25, 0.25, 0], ["V", "4e", 0, 0.0699, 0.25], ["O", "4e", 0, 0.6037, 0.25], ["O", "8f", 0.0411, 0.1895, 0.0846], ["O", "8f", 0.2133, 0.0515, 0.8546], ["H", "8f", 0.0798, 0.4694, 0.7005]], "relaxed_in": "r²SCAN+U (U = 1.7 eV on Mn and 1 eV on V)", "starting_structure": "a calculated one from the Open Quantum Materials Database"}, "ground_state": {"method": "r²SCAN+U", "program": "dft", "energy_above_hull_meV_per_atom": 0, "magnetic_order": "antiferromagnetic"}, "notes_on_the_results": {"notes": ["Every transition is moved up by 1.37 eV, which makes the least direct gap 3.15 eV, as in HSE06. The band gap in HSE06 is 3.10 eV, and without phonons nothing is absorbed between the two.", "The transition across r²SCAN+U's least direct gap is forbidden or nearly so: its Kane energy 2|p|²/m is under 0.01 eV. The first transition at that point whose mean Kane energy is 1 eV or more lies 1.98 eV higher.", "Some polarisation reaches 1 per μm at 3.37 eV, and at 3.75 eV all of them do, a spread of 0.38 eV. The first polarisation lies along b and the last at 5° from a, 90° apart.", "Up to 10 eV, the mean ε₂, smoothed by 0.1 eV, has peaks of 5.3 at 5.4 eV and 5.0 at 7.5 eV.", "Sunlight (AM1.5G) offers 1.4 mA/cm² above the band gap of 3.10 eV, of which a film 500 nm thick on a mirror, with no reflection at its front, absorbs 0.7 by direct transitions. With only the radiative loss of a perfect absorber with that gap, a film's efficiency would be 1.7%."]}, "run_times": {"this_property": ["HSE06 single point with band energies (36 atoms, 20 k-points, bands at 6 k-points, spin-polarised): 1.8 min on 16 vCPUs (Intel Xeon).", "r²SCAN+U single point with independent-particle optics (36 atoms, 96 k-points, 254 bands, k·p interpolation between the k-points, spin-polarised): 5.3 min on 16 vCPUs (Intel Xeon).", "r²SCAN+U single point with independent-particle optics (36 atoms, 96 k-points, 1 k-point for the optics, 89 empty bands, spin-polarised): 66 s on 16 vCPUs (Intel Xeon).", "Together these used 2.2 vCPU-hours."]}}